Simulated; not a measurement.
{"formula": "ScBe13", "space_group": "Fm-3c", "property": "Bader charges", "method": {"name": "r²SCAN, with Bader's analysis of the density", "program": "our DFT code", "known_error": "In our tests on over 100 crystals, our DFT code's and VASP's mean charges of an element differed by 0.01 e in the median, and by about 0.3 e at most, in perchlorates, where our DFT code's match a calculation with all the electrons."}, "notes": ["Sites are numbered by element in the order of the structure's list, and are given only where an element's atoms differ by 0.05 e or more.", "A Bader charge is not an oxidation state: in a salt it's usually smaller, and in an alloy it also counts how the atoms share the space.", "Our own script averages the atoms' charges, and gives any maximum of the density on a bond between two like atoms of a non-metal or metalloid to those atoms.", "Electrons between the atoms, as in an electride, count as an atom's unless the density has a maximum there."], "values": {"mean_charges_e": {"Sc": 1.58, "Be": -0.12}, "charges_of_unlike_sites_e": {"Be1": -6.65, "Be2": 0.42}, "mean_basin_volumes_Å3": {"Sc": 11.2, "Be": 8.8}}, "structure": {"cell": {"a": 10.03}, "sites": [["Sc", "8a", 0.25, 0.25, 0.25], ["Be", "8b", 0, 0, 0], ["Be", "96i", 0, 0.115, 0.1775]], "relaxed_in": "r²SCAN", "starting_structure": "a calculated one from the Materials Project"}, "ground_state": {"method": "r²SCAN", "program": "our DFT code", "energy_above_hull_meV_per_atom": 0, "magnetic_order": "none"}, "run_times": {"this_property": ["Our DFT code, r²SCAN single point with Bader charges (28 atoms, 7×7×7 k-mesh): 6.3 min on 4 vCPUs (AMD EPYC)."]}}